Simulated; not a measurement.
{"formula": "Ba3ZnO4", "space_group": "R-3c", "property": "band gap", "method": {"name": "HSE06, without phonons or spin–orbit coupling, but for the values that name the coupling", "program": "dft", "known_error": "In our tests on 31 oxides and halides of Zn, Cd, Ga, In, Ge, Sn or Sb, HSE06's gap was nearly always narrower than the measured one, by 0.55 eV on average."}, "notes": ["HSE06's band edges were sought on its k-mesh, at points where the ground state's bands lie at or near their edges, and where its own levels pointed to a narrower gap. So a place that symmetry doesn't fix is usually taken from those bands, and is only rough.", "Coordinates of k are in the reciprocal axes of the conventional cell."], "structure": {"cell": {"a": 7.905, "c": 16.531}, "sites": [["Ba", "18e", 0.4118, 0, 0.25], ["Zn", "6a", 0, 0, 0.25], ["O", "6b", 0, 0, 0], ["O", "18e", 0.7624, 0, 0.25]], "relaxed_in": "r²SCAN", "starting_structure": "a calculated one, made by putting other elements into a structure from the Materials Project or the Crystallography Open Database and relaxing it with the learned potential PET-OMat"}, "values": {"band_gap_eV": 3.48, "gap_type": "indirect, but nearly direct", "valence_top_at": "Γ", "conduction_bottom_at": "near k = (0, 0, 0.67)", "least_direct_gap_eV": 3.5, "least_direct_gap_at": "Γ", "band_gap_with_spin_orbit_eV": 3.47}, "ground_state": {"method": "r²SCAN", "program": "dft", "energy_above_hull_meV_per_atom": 27, "band_gap_eV": 2.52, "magnetic_order": "none"}, "notes_on_the_results": {"notes": ["At their nearest, the two edges' k-points lie 0.25 Å⁻¹ apart.", "The gap with spin–orbit coupling is HSE06's, less the 0.01 eV that the coupling takes from the gap in r²SCAN on this structure."]}, "run_times": {"this_property": ["HSE06 single point with band energies (16 atoms, 50 k-points, bands at 3 k-points): 1.9 min on 16 vCPUs (Intel Xeon).", "r²SCAN+SOC single point with band energies (16 atoms, 50 k-points, with a search for the band edges): 3.9 min on 16 vCPUs (AMD EPYC).", "Together these used 93 vCPU-minutes.", "Of these, the runs added for a study of the band edges with spin–orbit coupling used 62 vCPU-minutes."]}}